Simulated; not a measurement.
{"material": "amorphous SiO₂/largely crystalline HfO₂ with an oxide layer of 75% Ge and 25% Nb", "family": "dipole layers between amorphous silica and largely crystalline hafnia", "design": {"dopant": "Nb", "codopant": "Ge", "share": 75}, "added_cations_1e14_per_cm2": {"Ge": 5.44, "Nb": 1.81}, "method": "Learned potentials made this structure. NEP89 quenched the two films, and PET-MAD relaxed them, and then, with every mass set to 25 u, melted the middle of the stack at 5000 K, held it at 3200 K for 4.5 ps, cooled it to 1400 K in 9 ps and then to 100 K, and relaxed it. r²SCAN at 500 eV (PAW, Γ point, dipole correction) then relaxed it for up to 12 steps, towards 0.12 eV/Å. Atoms tagged 0 stayed where the potentials put them, and those tagged 2 moved as one body. The undoped stacks' and crystalline oxides' values were calculated beforehand in the DFT code, with the same PAW files. A threshold shift is the vacuum step of a blank, which is the same stack with a layer of HfO₂, less this stack's.", "check_against_measurements": "This method missed its check: for six elements, differences between mean shifts were 0.32 V off, where 0.25 was allowed and predicting no change gives 0.44. That supports a large change's direction, and not its size. The other quantities are unchecked. No measured shift was compared for Ge. No measured shift was compared for Nb.", "limits": "There is no silicon channel, gate metal or fixed charge, and the layer was put at the interface by hand. The potentials have no explicit long-range electrostatics. PET-MAD's energies favour large dipoles more than r²SCAN's do, so it probably exaggerates differences between layers. The slab's free faces can set its gap. The melt's height is fixed by an assumed volume for each oxide, which the added thickness mostly repeats.", "note": "This is one small glass. Its step scatters from glass to glass by 0.6 to 1.2 V, depending on the layer, so only the mean of many is a prediction. A state's shares are as the DFT code divides it among the atoms, and another division would give other shares.", "zero_of_the_shifts": "The blank only adds HfO₂ to HfO₂, which should shift nothing, yet its vacuum step lies 0.26 ± 0.05 V from that of the stack with no layer, for an unknown cause. So the zero of these shifts is unsure by about that much, and those from the blank were mostly more negative than the measured ones. This layer's mean shift is negative from the blank and positive from the stack with no layer, so the calculation doesn't show which way it moves a threshold.", "threshold_shift_of_all_cells_V": {"mean": -0.084, "standard_error": 0.078, "cells": 128, "mean_from_the_stack_with_no_layer": 0.18}, "r2SCAN": {"vacuum_step_hafnia_less_silica_eV": -2.038, "slab_gap_eV": 4.051, "highest_filled_state_shares": {"Si": 0.03, "O": 0.96, "Hf": 0.0, "Ge": 0.0, "Nb": 0.0}, "lowest_empty_state_shares": {"Si": 0.01, "O": 0.42, "Hf": 0.1, "Ge": 0.1, "Nb": 0.37}, "threshold_shift_V": 0.106, "largest_force_left_eV_per_angstrom": 0.109, "dopants": {"Ge": {"effective_coordination_number": 3.96, "oxygen_bond_angstrom": 1.758, "share_of_its_oxygens_on_Si": 0.2, "share_of_its_oxygens_on_Hf": 0.55}, "Nb": {"effective_coordination_number": 5.16, "oxygen_bond_angstrom": 1.942, "share_of_its_oxygens_on_Si": 0.45, "share_of_its_oxygens_on_Hf": 0.36}}, "Si_O_Si_bridges": 42, "oxygens_on_one_Si": 12, "O_O_bonds": 0}, "structure_from_the_learned_potentials": {"cell_angstrom": [10.5, 10.5, 29.0], "elements": "Si O O O O Si Si O O O Si O Si O O Si Si O Si Si O O O O O O O Si O O Si O O O O O O O Si O Si Si O O Si O Si O O O O Si O O O O Si O O O Si O O Si O O Si O O Si Si Si O Hf Hf O O O O O O O O Hf O Hf O O O O O Hf O Hf O Hf O O O O O Hf Hf O O Hf Hf O O O O O Hf Hf O O O O Hf Hf O O O O Hf Hf O O O O Hf Hf O O Hf Hf O Hf Hf O O O Hf O Ge O Ge Ge O O Ge Nb O O O Ge O O O O O O O O Ge O O O Nb", "tags": "0000010110110111001010101011001011000011011001010110110111100001101001002212221211111122212121211221211122121112221111221221121112222221122122111111111111111111111111111", "positions_angstrom": [[2.89, 8.423, 5.63], [7.888, 6.806, 5.978], [8.286, 2.009, 6.956], [9.665, 8.575, 5.482], [4.387, 8.602, 5.055], [8.916, 3.17, 11.469], [6.776, 9.222, 8.511], [4.115, 3.674, 9.447], [0.323, 5.586, 12.608], [8.072, 8.752, 7.648], [9.547, 9.859, 11.889], [0.302, 6.352, 10.048], [1.938, 3.24, 6.697], [7.517, 0.17, 9.022], [6.872, 7.773, 12.263], [9.378, 5.648, 9.725], [1.843, 8.073, 8.171], [3.144, 2.26, 6.217], [8.405, 7.127, 12.137], [1.388, 6.0, 6.172], [5.817, 2.256, 10.486], [4.971, 0.527, 5.465], [0.322, 0.248, 12.363], [1.742, 9.541, 5.273], [9.457, 4.146, 10.286], [8.966, 5.626, 8.166], [8.331, 6.434, 10.689], [4.982, 4.831, 13.97], [0.643, 9.047, 7.63], [0.4, 2.81, 6.393], [9.042, 0.673, 9.479], [2.182, 4.626, 5.934], [4.375, 7.812, 11.2], [4.927, 4.099, 12.508], [7.006, 9.18, 5.22], [5.868, 2.868, 5.909], [1.496, 6.551, 7.703], [10.315, 5.756, 5.874], [2.862, 8.359, 11.139], [6.382, 8.224, 9.671], [8.16, 8.385, 6.053], [5.941, 2.948, 11.943], [7.418, 3.584, 11.96], [10.125, 0.452, 6.002], [8.85, 5.644, 6.543], [2.181, 1.969, 10.507], [0.329, 9.528, 6.092], [2.251, 8.394, 9.654], [4.987, 1.571, 7.968], [8.853, 1.778, 10.643], [2.059, 7.175, 11.866], [9.874, 1.693, 6.974], [9.627, 9.873, 10.259], [2.804, 9.873, 11.699], [2.157, 7.042, 5.194], [5.793, 9.998, 11.528], [5.832, 8.438, 11.172], [2.086, 4.627, 10.787], [10.48, 6.271, 15.431], [5.635, 9.435, 7.385], [4.702, 1.822, 6.376], [6.578, 3.609, 8.271], [3.113, 8.473, 7.247], [1.223, 5.903, 11.322], [8.368, 6.212, 13.491], [1.97, 3.516, 8.282], [2.543, 3.427, 9.799], [10.328, 1.296, 8.459], [8.047, 4.34, 6.079], [5.385, 2.766, 9.028], [7.188, 3.207, 6.801], [5.518, 9.542, 5.771], [3.531, 2.11, 22.118], [0.03, 0.64, 23.511], [7.503, 10.156, 16.274], [7.026, 2.109, 22.122], [5.276, 4.597, 23.888], [5.282, 7.038, 23.938], [5.388, 8.922, 20.283], [5.282, 9.846, 23.884], [5.34, 2.586, 16.581], [3.647, 3.842, 17.966], [10.317, 7.634, 18.097], [3.589, 9.659, 19.733], [3.721, 4.394, 14.936], [0.041, 4.745, 19.751], [0.028, 4.638, 21.931], [0.025, 7.361, 22.125], [0.036, 9.889, 21.926], [8.653, 3.366, 20.357], [1.783, 9.844, 23.882], [7.297, 9.808, 19.879], [3.528, 4.638, 21.932], [3.178, 4.597, 19.8], [0.028, 2.112, 22.124], [7.182, 4.876, 19.72], [6.805, 1.181, 19.326], [3.529, 7.359, 22.128], [8.776, 4.597, 23.886], [8.744, 8.498, 20.347], [7.033, 7.357, 22.119], [5.311, 2.258, 18.641], [4.2, 9.26, 15.872], [0.299, 0.95, 15.327], [1.783, 1.785, 23.934], [3.531, 0.639, 23.509], [6.82, 6.991, 14.67], [8.775, 7.042, 23.945], [8.85, 5.8, 19.554], [7.052, 8.852, 18.069], [7.954, 6.858, 16.359], [3.535, 9.884, 21.927], [7.029, 5.891, 23.515], [8.777, 3.227, 22.413], [5.241, 3.612, 20.16], [5.689, 1.732, 12.972], [2.747, 1.933, 16.026], [9.648, 9.147, 16.064], [7.028, 0.642, 23.513], [8.778, 8.477, 22.41], [8.864, 3.951, 15.34], [1.776, 4.594, 23.886], [8.783, 9.85, 23.878], [5.823, 6.256, 18.946], [7.285, 2.927, 15.838], [1.778, 8.475, 22.41], [0.921, 10.264, 18.023], [7.187, 1.128, 14.845], [1.784, 3.387, 20.319], [5.276, 1.79, 23.941], [5.278, 3.229, 22.413], [5.282, 8.475, 22.412], [1.772, 7.036, 23.94], [7.029, 9.887, 21.93], [0.024, 5.89, 23.516], [8.852, 2.14, 18.741], [5.554, 10.426, 16.663], [1.78, 3.227, 22.411], [3.526, 5.889, 23.518], [1.822, 8.806, 20.254], [8.777, 1.79, 23.94], [7.03, 4.635, 21.931], [10.5, 9.118, 19.432], [5.084, 6.419, 13.827], [1.529, 2.04, 14.752], [2.214, 9.364, 15.731], [5.664, 7.692, 17.982], [3.762, 3.314, 16.281], [9.178, 0.252, 19.396], [8.203, 10.447, 12.573], [0.726, 10.049, 16.313], [6.393, 0.016, 13.279], [9.545, 8.27, 12.279], [1.736, 5.827, 19.472], [8.308, 1.409, 16.953], [9.626, 7.335, 16.525], [7.211, 8.994, 14.656], [1.071, 3.72, 14.805], [7.222, 3.549, 18.113], [4.822, 9.718, 14.071], [4.073, 8.551, 18.078], [9.769, 3.256, 12.825], [10.324, 3.384, 18.354], [6.337, 4.474, 14.826], [1.891, 0.854, 11.854], [3.905, 0.974, 19.132], [5.361, 7.534, 16.218], [2.397, 1.723, 13.279], [10.13, 4.75, 14.203]]}, "structure_after_r2SCAN": {"cell_angstrom": [10.5, 10.5, 29.0], "elements": "Si O O O O Si Si O O O Si O Si O O Si Si O Si Si O O O O O O O Si O O Si O O O O O O O Si O Si Si O O Si O Si O O O O Si O O O O Si O O O Si O O Si O O Si O O Si Si Si O Hf Hf O O O O O O O O Hf O Hf O O O O O Hf O Hf O Hf O O O O O Hf Hf O O Hf Hf O O O O O Hf Hf O O O O Hf Hf O O O O Hf Hf O O O O Hf Hf O O Hf Hf O Hf Hf O O O Hf O Ge O Ge Ge O O Ge Nb O O O Ge O O O O O O O O Ge O O O Nb", "tags": "0000010110110111001010101011001011000011011001010110110111100001101001002212221211111122212121211221211122121112221111221221121112222221122122111111111111111111111111111", "positions_angstrom": [[2.89, 8.423, 5.63], [7.888, 6.806, 5.978], [8.286, 2.009, 6.956], [9.665, 8.575, 5.482], [4.387, 8.602, 5.055], [8.967, 3.111, 11.398], [6.776, 9.222, 8.511], [4.154, 3.663, 9.428], [0.495, 5.432, 12.626], [8.072, 8.752, 7.648], [9.694, 9.71, 11.819], [0.363, 6.274, 10.067], [1.938, 3.24, 6.697], [7.524, 0.158, 9.03], [6.985, 7.648, 12.242], [9.456, 5.559, 9.696], [1.843, 8.073, 8.171], [3.144, 2.26, 6.217], [8.51, 6.99, 12.111], [1.388, 6.0, 6.172], [5.802, 2.158, 10.479], [4.971, 0.527, 5.465], [0.486, 0.089, 12.255], [1.742, 9.541, 5.273], [9.571, 4.035, 10.204], [8.966, 5.626, 8.166], [8.391, 6.273, 10.684], [5.181, 4.584, 14.064], [0.643, 9.047, 7.63], [0.4, 2.81, 6.393], [9.066, 0.617, 9.465], [2.182, 4.626, 5.934], [4.468, 7.692, 11.175], [5.007, 3.867, 12.607], [7.006, 9.18, 5.22], [5.868, 2.868, 5.909], [1.496, 6.551, 7.703], [10.315, 5.756, 5.874], [2.964, 8.268, 11.11], [6.447, 8.178, 9.654], [8.16, 8.385, 6.053], [6.054, 2.811, 11.936], [7.465, 3.58, 11.81], [10.125, 0.452, 6.002], [8.85, 5.644, 6.543], [2.27, 1.906, 10.47], [0.329, 9.528, 6.092], [2.28, 8.343, 9.657], [4.987, 1.571, 7.968], [8.898, 1.678, 10.669], [2.141, 7.115, 11.861], [9.874, 1.693, 6.974], [9.661, 9.789, 10.193], [2.994, 9.792, 11.64], [2.157, 7.042, 5.194], [5.912, 9.875, 11.582], [5.928, 8.328, 11.171], [2.172, 4.565, 10.783], [10.725, 6.032, 15.41], [5.635, 9.435, 7.385], [4.702, 1.822, 6.376], [6.578, 3.609, 8.271], [3.113, 8.473, 7.247], [1.318, 5.832, 11.317], [8.545, 6.062, 13.456], [1.97, 3.516, 8.282], [2.594, 3.38, 9.774], [10.328, 1.296, 8.459], [8.047, 4.34, 6.079], [5.411, 2.741, 9.032], [7.188, 3.207, 6.801], [5.518, 9.542, 5.771], [3.89, 1.757, 22.176], [0.389, 0.286, 23.569], [7.754, 9.875, 16.316], [7.385, 1.756, 22.181], [5.634, 4.244, 23.946], [5.64, 6.685, 23.997], [5.735, 8.555, 20.357], [5.641, 9.493, 23.942], [5.602, 2.275, 16.639], [3.943, 3.501, 18.061], [10.617, 7.34, 18.107], [3.932, 9.306, 19.818], [3.95, 4.196, 15.096], [0.372, 4.35, 19.8], [0.386, 4.284, 21.989], [0.384, 7.008, 22.184], [0.395, 9.536, 21.985], [9.007, 2.998, 20.407], [2.142, 9.491, 23.94], [7.637, 9.466, 19.936], [3.887, 4.285, 21.991], [3.512, 4.277, 19.873], [0.387, 1.759, 22.183], [7.521, 4.518, 19.766], [7.13, 0.834, 19.361], [3.888, 7.006, 22.186], [9.135, 4.244, 23.945], [9.096, 8.159, 20.398], [7.392, 7.004, 22.178], [5.62, 1.901, 18.694], [4.47, 8.938, 15.932], [0.59, 0.655, 15.305], [2.142, 1.432, 23.993], [3.89, 0.286, 23.568], [7.066, 6.769, 14.712], [9.134, 6.688, 24.004], [9.193, 5.422, 19.587], [7.357, 8.535, 18.122], [8.233, 6.607, 16.372], [3.894, 9.53, 21.986], [7.388, 5.538, 23.573], [9.136, 2.874, 22.471], [5.586, 3.249, 20.224], [6.029, 1.582, 12.982], [2.991, 1.69, 16.022], [9.915, 8.88, 16.089], [7.387, 0.288, 23.572], [9.137, 8.124, 22.469], [9.08, 3.736, 15.362], [2.135, 4.24, 23.945], [9.142, 9.497, 23.937], [6.179, 5.912, 18.983], [7.55, 2.668, 15.908], [2.137, 8.121, 22.469], [1.144, 10.005, 18.048], [7.371, 0.857, 14.931], [2.142, 3.037, 20.384], [5.635, 1.437, 23.999], [5.637, 2.876, 22.471], [5.641, 8.122, 22.47], [2.131, 6.683, 23.999], [7.388, 9.534, 21.988], [0.383, 5.536, 23.574], [9.177, 1.778, 18.766], [5.804, 10.099, 16.753], [2.138, 2.874, 22.469], [3.885, 5.536, 23.576], [2.156, 8.476, 20.302], [9.136, 1.437, 23.998], [7.389, 4.282, 21.99], [10.837, 8.798, 19.463], [5.325, 6.17, 13.906], [1.78, 1.796, 14.745], [2.488, 9.064, 15.822], [5.982, 7.367, 18.042], [4.032, 3.031, 16.365], [9.49, -0.084, 19.478], [8.39, 10.276, 12.592], [0.991, 9.782, 16.334], [6.611, -0.179, 13.321], [9.678, 8.113, 12.177], [2.039, 5.471, 19.562], [8.614, 1.097, 16.971], [9.906, 7.073, 16.539], [7.477, 8.752, 14.675], [1.25, 3.451, 14.729], [7.546, 3.21, 18.148], [5.08, 9.458, 14.15], [4.381, 8.19, 18.173], [9.778, 3.171, 12.783], [10.66, 3.006, 18.388], [6.545, 4.151, 14.86], [2.044, 0.742, 11.783], [4.24, 0.609, 19.197], [5.651, 7.216, 16.288], [2.596, 1.53, 13.236], [10.326, 4.53, 14.179]]}, "run_times": ["melt and quench of 2 cells with the learned potential PET-MAD, 64 runs (169 atoms): 3,325 to 6,371 s each on 4 vCPUs (AMD EPYC, Intel Xeon).", "r²SCAN relaxation, 128 runs (169 atoms): 109 to 1,990 s each on 16 vCPUs (AMD EPYC, Intel Xeon).", "HSE06 single point, 4 runs (169 atoms): 419 to 728 s each on 16 vCPUs (AMD EPYC, Intel Xeon)."]}